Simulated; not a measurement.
{"formula": "Ba3SrCo4O12", "space_group": "Pmm2", "property": "electronic permittivity and Born charges", "method": {"name": "HSE06 perturbation theory, with the ions held, on the structure from r²SCAN+U (U = 2.3 eV on Co), in its magnetic order and averaged over that order's domains", "program": "dft", "known_error": "In our tests of HSE06 on 15 magnetic insulators, beside four in which it gave no value or didn't finish, the electronic permittivity was typically 6% from the measured one, and no crystal's mean error was much over 10%, except in two compounds of Eu, whose values were 20 and 51% too high."}, "notes": ["The indices and the reflectance, at normal incidence, hold well below the gap and above the vibrations, and the polarisability is by Clausius and Mossotti's relation. A single permittivity is a mean over directions, and the single index and the reflectance follow from the mean electronic permittivity. The principal indices are listed lowest first, and the birefringence is their spread.", "Tensors have x along a and y in the plane of a and b, and a Born tensor is that of the atom at its site's listed position, with a row for each direction of the field. An element's sites are numbered in the structure's order.", "The remaining notes are on the crystal's structure and ground state.", "In our tests on oxides, the gap in r²SCAN with a U missed measured ones by 0.5 eV on average, and was about as often too wide as too narrow.", "r²SCAN+U can choose the wrong magnetic order, or give one to a crystal that really has none."], "caution": "Some of these results are doubtful; see the notes after them.", "structure": {"cell": {"a": 4.749, "b": 5.611, "c": 9.705}, "sites": [["Ba", "1a", 0, 0, 0], ["Ba", "1b", 0, 0.5, 0.4976], ["Ba", "1c", 0.5, 0, 0.6665], ["Sr", "1d", 0.5, 0.5, 0.1645], ["Co", "2e", 0.2498, 0, 0.329], ["Co", "2f", 0.2498, 0.5, 0.8365], ["O", "1a", 0, 0, 0.4804], ["O", "1b", 0, 0.5, 0.9872], ["O", "1c", 0.5, 0, 0.1788], ["O", "1d", 0.5, 0.5, 0.6859], ["O", "2g", 0, 0.2236, 0.2552], ["O", "2g", 0, 0.2785, 0.7605], ["O", "2h", 0.5, 0.2249, 0.4013], ["O", "2h", 0.5, 0.28, 0.9133]], "relaxed_in": "r²SCAN+U (U = 2.3 eV on Co)", "starting_structure": "a calculated one from the Materials Project"}, "values": {"electronic_permittivity": 5.18, "refractive_index": 2.28, "principal_refractive_indices": [2.012, 2.028, 2.719], "birefringence": 0.707, "reflectance_below_the_gap": 0.152, "electronic_polarisability_Å3_per_formula_unit": 36.0, "electronic_permittivity_tensor": [[7.39, 0, 0], [0, 4.05, 0], [0, 0, 4.11]], "born_charges_e": [{"site": "Ba1", "mean": 3.04, "tensor": [[2.64, 0, 0], [0, 3.2, 0], [0, 0, 3.26]]}, {"site": "Ba2", "mean": 3.04, "tensor": [[2.63, 0, 0], [0, 3.28, 0], [0, 0, 3.22]]}, {"site": "Ba3", "mean": 3.05, "tensor": [[2.69, 0, 0], [0, 3.26, 0], [0, 0, 3.2]]}, {"site": "Sr", "mean": 2.9, "tensor": [[2.64, 0, 0], [0, 2.99, 0], [0, 0, 3.07]]}, {"site": "Co1", "mean": 3.06, "tensor": [[5.97, 0, -0.29], [0, 1.55, 0], [0.17, 0, 1.67]]}, {"site": "Co2", "mean": 3.09, "tensor": [[6.02, 0, -0.16], [0, 1.61, 0], [0.15, 0, 1.63]]}, {"site": "O1", "mean": -2.14, "tensor": [[-3.1, 0, 0], [0, -1.16, 0], [0, 0, -2.18]]}, {"site": "O2", "mean": -2.07, "tensor": [[-3.02, 0, 0], [0, -1.15, 0], [0, 0, -2.04]]}, {"site": "O3", "mean": -2.05, "tensor": [[-3.1, 0, 0], [0, -0.88, 0], [0, 0, -2.15]]}, {"site": "O4", "mean": -2.11, "tensor": [[-3.05, 0, 0], [0, -1.16, 0], [0, 0, -2.1]]}, {"site": "O5", "mean": -1.98, "tensor": [[-2.72, 0, 0], [0, -1.82, 0.36], [0, 0.4, -1.41]]}, {"site": "O6", "mean": -2.03, "tensor": [[-2.82, 0, 0], [0, -1.88, -0.42], [0, -0.44, -1.4]]}, {"site": "O7", "mean": -1.98, "tensor": [[-2.79, 0, 0], [0, -1.83, -0.45], [0, -0.5, -1.31]]}, {"site": "O8", "mean": -1.98, "tensor": [[-2.82, 0, 0], [0, -1.82, 0.46], [0, 0.47, -1.31]]}]}, "ground_state": {"method": "r²SCAN+U", "program": "dft", "energy_above_hull_meV_per_atom": 11, "magnetic_order": "antiferromagnetic", "kind_of_order_is_decided_in_this_method": false}, "notes_on_the_results": {"notes": ["Where the gap without exact exchange is narrow or closed, as it is here, HSE06's electronic permittivity can be far off.", "The structure's stability wasn't tested in HSE06. In r²SCAN+U a vibration at Γ is imaginary, at 197i cm⁻¹.", "The remaining notes are on the crystal's structure and ground state.", "The magnetic order is undecided, since the lowest states are too close to rank with confidence.", "The gap depends on the order: in r²SCAN+U and on the same k-points, another state, with a net moment of 4.0 μB per formula unit, has a gap that is 0.10 eV narrower."]}, "run_times": {"this_property": ["HSE06 single point (40 atoms, 8 k-points, spin-polarised): 46 min on 16 vCPUs (AMD EPYC).", "HSE06 DFPT permittivity and Born charges with their ground state (40 atoms, 8 k-points, further k-points of its own for the field's response, spin-polarised): 13 min on 32 vCPUs (AMD EPYC).", "Together these used 19 vCPU-hours."]}}